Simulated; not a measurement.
{"property": "migration barrier of a dopant or an impurity", "host": "BeO", "host_structure": "wurtzite", "guest": "Zn", "defect": "interstitial Zn", "charge": 0, "unpaired_electrons": 0, "choice_of_charge": "A rough first look in r²SCAN tried the charges +2 and 0. This one was taken as the lowest of those over part of the gap. It needn't be the stable one at a given Fermi level.", "definition": "The highest point of the lowest path that was found on which the guest can travel without end in at least one direction, counted from the defect's lowest form (a form is a relaxed local minimum), at a fixed charge and spin. As for diffusion in equilibrium, the path needn't pass through that form, though a guest that starts there has to get out of it first. The guest may take a host atom's site while that atom stays beside it (within 3.3 Å for the lowest form, unless the path has a lower one, and about 4.6 Å on the way, or 0.3 Å more in the larger cell). It leaves out the energy to form the defect, and any trapping at others.", "method": "Plane-wave PAW DFT in our DFT code, on the host's r²SCAN lattice, with the supercell fixed and all atoms free. Forms were relaxed from many starts and joined by climbing-image elastic bands, in r²SCAN at 420 eV, in 144 sites with one mean-value k-point. The search then went on from its low forms and hops in 432 sites with the Γ point. In all it took 122 relaxations and 125 bands in r²SCAN. r²SCAN's barrier is from single points on the deciding structures, at 520 eV with one mean-value k-point. HSE06's adds to each of those the change from r²SCAN to HSE06 in the 144-site cell, where both relaxed the forms and the bands. HSE06 had no search of its own. The barrier has no spin polarisation. Single points at 420 eV, with the searches' k-points, then tested the lowest form and the highest saddle against r²SCAN's triplet and, if that lay under 2.5 eV above, against a start with opposite spins. Warnings about magnetism can come from those. There is no zero-point, thermal, spin–orbit or added dispersion term.", "known_errors": "Against measured barriers of interstitials, r²SCAN missed 13 in covalent semiconductors, mostly silicon, by 0.11 eV on average (at worst 0.75 too low); 5 of H, Li and He in TiO₂, SnO₂ and In₂O₃ by 0.42 eV on average (at worst 1.15 too low); and 10 loosely measured ones, most in nitrides, by 0.43 eV on average (at worst 1.15 too low). HSE06 did about as well. None was of a halogen or in HfO₂, ZrO₂ or Al₂O₃, and a measured barrier can include trapping or be along a harder direction. The search can miss a lower form or path. A second one, with other random starts and twice the effort, moved 3 of 97 barriers by over 0.1 eV. VASP, on the same structures, came within 0.02 eV of 18 r²SCAN barriers of closed-shell defects in hosts with a gap, on average, and 0.11 at worst.", "migration_barrier_eV": {"r2SCAN": 1.32, "HSE06": 1.48}, "r2SCAN_barrier_is_for_travel": "within the (0 0 1) plane", "directions": {"about": "These are r²SCAN's as relaxed, and those by extent count from form A. Directions and planes are in the conventional cell, and stand for their equivalents, which together may span more dimensions than one path does. All but the lowest had a lighter search, and so are upper bounds.", "r2SCAN_barriers_by_extent_of_travel_eV": {"within the (0 0 1) plane": 1.32, "in all three dimensions": 2.0}, "if_it_never_rests_on_a_host_site": {"r2SCAN_barrier_eV": 0.46, "from_a_form_whose_r2SCAN_energy_is_eV": 0.86, "which_is": "Zn 0.8 Å from a site of Be, with a displaced Be atom 1.9 Å from it. Nearest to the guest are 2 O at 1.85 to 2.03 Å, 1 Be at 1.88 Å and 1 Be at 2.24 Å."}}, "path": {"about": "Structures and energies here are r²SCAN's as relaxed, before the final single points, and energies count from form A. A letter stands for all of a form's copies by symmetry, and a hop may be taken either way. Up to five of the lowest forms are listed, with those on the path. Other atoms than those named may lie well off their sites.", "forms": {"A": {"r2SCAN_energy_eV": 0.0, "is": "Zn on a site of Be, with a displaced Be atom 2.0 Å from it. Nearest to the guest are 3 O at 1.89 to 1.98 Å, 1 Be at 2.01 Å and 1 O at 2.33 Å."}, "B": {"r2SCAN_energy_eV": 0.37, "is": "Zn 0.3 Å from a site of Be, with a displaced Be atom 2.2 Å from it. Nearest to the guest are 4 O at 1.98 to 2.00 Å and 2 Be at 2.17 to 2.26 Å."}, "C": {"r2SCAN_energy_eV": 0.54, "is": "Zn 0.3 Å from a site of Be, with a displaced Be atom 2.1 Å from it. Nearest to the guest are 4 O at 1.90 to 2.10 Å, 1 Be at 2.09 Å and 1 Be at 2.38 Å."}, "D": {"r2SCAN_energy_eV": 0.73, "is": "Zn on a site of Be, with a displaced Be atom 3.0 Å from it. Nearest to the guest are 4 O at 1.87 to 1.92 Å."}, "E": {"r2SCAN_energy_eV": 0.86, "is": "Zn 0.8 Å from a site of Be, with a displaced Be atom 1.9 Å from it. Nearest to the guest are 2 O at 1.85 to 2.03 Å, 1 Be at 1.88 Å and 1 Be at 2.24 Å."}, "F": {"r2SCAN_energy_eV": 1.18, "is": "Zn between the sites. Nearest to the guest are 3 O at 1.92 Å and 6 Be at 2.08 to 2.22 Å."}}, "hops": [{"hop": 1, "between": ["E", "F"], "largest_moves": "Zn by 1.4 Å", "r2SCAN_energies_along_it_eV": [0.86, 1.12, 1.32, 1.2, 1.18], "is_the_highest": true}], "a_sequence_of_hops_that_repeats": [1, 1], "at_the_highest_saddle": "Nearest to the guest are 1 O at 1.82 Å, 5 Be at 1.94 to 2.23 Å and 2 O at 2.04 to 2.10 Å.", "r2SCAN_top_of_the_lowest_path_found_that_passes_through_A_as_relaxed_eV": 1.46}, "r2SCAN_as_relaxed_by_sites_in_the_supercell_eV": {"144": 1.3, "432": 1.32, "144, for the larger cell's form and saddle": 1.3}, "structures": {"about": "The cells are the host's r²SCAN ones. The atoms are those within 4.5 Å of the guest, in Å from it, as r²SCAN relaxed them. The saddle needn't lie beside the lowest form.", "space_group": "P6_3mc (186)", "conventional_cell_ang": [[2.69, 0.0, 0.0], [-1.345, 2.33, 0.0], [0.0, 0.0, 4.37]], "supercell_ang": [[0.0, 13.979, 0.0], [-12.106, 6.99, 0.0], [0.0, 0.0, 17.479]], "lowest_form": ["Zn 0.00 0.00 0.00", "O -1.60 -0.93 -0.39", "O -0.26 1.87 -0.62", "O 1.49 -1.16 -0.62", "Be 1.14 0.66 1.52", "O -0.07 -0.04 2.33", "Be 2.45 -0.06 0.02", "Be 1.17 2.15 0.02", "O -0.13 -0.07 -2.53", "Be 1.27 -0.93 -2.14", "Be -0.17 1.57 -2.14", "Be -1.51 -0.87 -2.02", "Be 1.27 -2.49 0.16", "Be -1.52 2.34 0.16", "Be -1.48 -2.42 0.20", "Be -2.84 -0.07 0.20", "Be -1.48 -0.85 2.48", "Be 1.22 -1.01 2.63", "Be -0.27 1.56 2.63", "O 2.64 1.52 -0.46", "O 1.21 2.19 2.01", "O 2.50 -0.04 2.02", "O -0.13 -3.20 -0.34", "O -2.84 1.49 -0.34", "O 1.22 -2.42 1.88", "O -1.49 2.27 1.88", "O -1.46 -2.39 1.87", "O -2.80 -0.07 1.87", "Be 2.59 1.50 -2.08", "O 2.59 -0.06 -2.60", "O 1.24 2.28 -2.60", "Be -0.13 -3.20 -2.00", "Be -2.84 1.49 -2.00", "O -1.48 -2.42 -2.54", "O -2.84 -0.07 -2.54", "O 1.21 -2.49 -2.62", "O -1.55 2.29 -2.62", "Be -0.13 -3.20 2.40", "Be -2.84 1.49 2.40", "Be 2.67 1.55 2.56", "O 3.92 -0.83 -0.32", "O 1.24 3.82 -0.32", "Be -0.14 -0.08 -4.19", "O 2.60 -3.28 -0.32", "O -1.54 3.90 -0.32", "O -2.83 -3.20 -0.32", "O -4.19 -0.85 -0.32", "Be 3.90 -0.85 -1.98", "Be 1.22 3.81 -1.98", "O 1.25 -0.90 4.20", "O -0.16 1.54 4.20", "O -1.51 -0.87 4.13"], "highest_saddle": ["Zn 0.00 0.00 0.00", "O -0.89 -0.59 1.48", "Be -0.81 -0.56 -1.67", "O 0.49 1.78 0.86", "O 1.86 -0.58 0.77", "Be -0.94 1.14 1.51", "Be 0.56 -1.49 1.47", "Be 0.47 1.73 -1.25", "Be 1.82 -0.58 -1.15", "O -0.95 1.19 -1.87", "O 0.63 -1.52 -1.83", "Be 1.89 1.01 1.30", "O 1.90 1.01 -1.64", "O -2.18 1.77 0.68", "Be -2.25 -1.38 1.35", "O 0.51 -2.89 0.68", "Be -2.20 1.79 -1.05", "O -2.20 -1.35 -1.64", "Be 0.52 -2.92 -1.04", "O -0.87 1.12 3.07", "O 0.61 -1.43 3.04", "Be -0.87 -0.58 3.31", "Be 0.51 3.35 1.24", "O 1.86 0.99 2.93", "O -3.51 -0.57 0.67", "O -2.18 -2.88 0.67", "Be -3.50 -0.56 -1.00", "Be -0.88 1.09 -3.41", "O 0.51 3.32 -1.55", "O 3.19 1.76 0.66", "Be 3.22 -1.35 1.23", "Be 0.58 -1.42 -3.38", "Be -2.17 -2.88 -1.00", "Be 3.20 1.77 -1.01", "O 3.20 -1.34 -1.54", "Be -3.53 0.98 1.21", "O -0.84 -0.57 -3.75", "Be 1.88 0.99 -3.28", "Be 0.52 1.81 3.47", "Be -0.85 -3.67 1.21", "O -3.54 0.99 -1.54", "Be 1.90 -0.58 3.47", "O -2.32 -1.42 3.00", "O -0.84 -3.68 -1.54", "Be -2.20 3.34 1.20", "Be -2.24 -1.38 -3.27", "O -0.84 4.10 0.67", "O 0.54 1.79 -3.81", "O 1.89 -0.56 -3.81", "Be -0.85 4.09 -0.99", "O -2.21 3.35 -1.53", "Be 1.86 -3.69 1.20", "O 3.20 -2.90 0.66", "O 1.87 -3.71 -1.53", "Be 3.19 -2.90 -0.99", "O 0.51 3.36 2.89"]}, "warnings_in_any_run_including_those_set_aside": {"cutoff_below_recommended": "The cutoff of 420 eV is below the recommended 500 eV.", "barrier_in_doubt": "The path is highest at an end point, so it has no barrier, to the accuracy of force_tolerance.", "neb_end_point": "The first end point is at least 0.346 eV higher than another geometry on the same side of the energy maximum, so the barrier from this end point is underestimated.", "lost_moment": "An atom or the cell lost its initial magnetic moment."}, "run_times": ["a first look at one charge, with several r²SCAN relaxations side by side, in our DFT code (145 atoms): 246 s on 16 vCPUs (AMD EPYC).", "a stretch of the search, which is many r²SCAN relaxations and elastic bands, in our DFT code, 4 runs (145 to 433 atoms): 1,704 to 6,652 s each on 16 vCPUs (AMD EPYC).", "r²SCAN single point, in our DFT code, 2 runs (145 atoms): 10 to 18 s each on 16 vCPUs (AMD EPYC).", "r²SCAN single point, at the higher cutoff and on the finer mesh, in our DFT code, 3 runs (433 atoms): 72 to 80 s each on 16 vCPUs (AMD EPYC).", "relaxations in r²SCAN and then in HSE06, in our DFT code (145 atoms): 133 s on 16 vCPUs (AMD EPYC).", "elastic bands in r²SCAN and then in HSE06, with their ends' relaxations, in our DFT code, 2 runs (145 atoms): 477 to 501 s each on 16 vCPUs (AMD EPYC).", "HSE06 single point, in our DFT code (145 atoms): 54 s on 16 vCPUs (AMD EPYC).", "r²SCAN single points that test a closed shell against spin-polarised states, in our DFT code, 3 runs (145 to 433 atoms): 49 to 204 s each on 16 vCPUs (AMD EPYC)."]}